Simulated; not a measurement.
{"material": "amorphous Ti₆₅Al₃₅ oxide", "nominal_atomic_percent": {"Al": 12.39, "O": 64.6, "Ti": 23.01}, "how_its_cells_were_made": "The learned potential PET-MAD-S 1.6 cooled 6 melts of about 98 atoms (starting temperature 2900 to 3400 K) at 63 to 74 K/ps, with its pressure corrected to DFT's, to 45% of their starting temperature, and then to 300 K in a few ps. VASP, in r²SCAN+rVV10 without spin, then relaxed each glass's atoms and volume at 0 K. Springs kept the hot anions from pairing. So fast a quench leaves more disorder than a real glass has, and the composition may really crystallise or unmix.", "cell": "Number 3 of 6. One cell's values scatter about the glass's.", "atoms_in_the_cell": {"Al": 12, "O": 62, "Ti": 22}, "structure": {"method": "A learned potential's quench, last relaxed in r²SCAN+rVV10 by our DFT code.", "cubic_cell_side_angstrom": 10.205, "positions_angstrom": {"Al": [[2.58, 6.7, 7.45], [5.26, 9.01, 1.02], [9.99, 2.89, 4.67], [0.39, 9.45, 2.02], [8.05, 3.69, 2.23], [6.05, 0.01, 4.06], [10.07, 2.08, 1.47], [3.05, 3.92, 9.88], [4.54, 7.61, 9.02], [5.28, 3.11, 3.58], [10.14, 5.56, 6.24], [5.96, 2.24, 6.21]], "O": [[5.65, 5.75, 6.75], [10.18, 1.53, 5.76], [8.99, 4.19, 5.33], [3.84, 3.57, 6.32], [7.38, 6.3, 4.61], [5.28, 8.94, 2.86], [7.26, 8.8, 4.37], [0.81, 6.61, 7.65], [1.27, 5.35, 2.54], [8.98, 2.35, 8.07], [1.52, 2.38, 2.08], [4.74, 6.94, 4.38], [3.72, 5.91, 8.68], [4.05, 7.74, 0.55], [8.31, 10.05, 8.75], [9.92, 7.85, 2.23], [6.41, 3.76, 2.5], [2.73, 5.96, 5.9], [0.64, 0.05, 7.95], [5.45, 1.61, 4.58], [2.35, 8.79, 5.52], [7.45, 1.2, 6.28], [1.94, 2.37, 8.05], [1.31, 7.04, 0.19], [6.9, 0.82, 2.64], [6.75, 4.53, 9.97], [3.05, 2.13, 0.03], [5.52, 9.14, 9.12], [6.72, 3.61, 7.56], [2.6, 7.57, 2.82], [2.54, 0.97, 5.93], [8.66, 7.18, 9.73], [4.59, 0.43, 0.83], [1.52, 3.36, 4.51], [3.98, 4.46, 3.82], [9.36, 2.82, 3.04], [8.68, 5.34, 1.86], [1.45, 4.61, 9.5], [3.29, 4.83, 1.2], [3.54, 8.15, 7.64], [0.62, 10.0, 3.69], [1.65, 10.06, 0.88], [3.28, 0.17, 8.67], [9.38, 0.41, 1.5], [0.45, 2.08, 9.98], [6.41, 6.77, 1.79], [9.22, 4.62, 9.17], [9.49, 9.22, 6.04], [7.19, 8.32, 7.09], [6.13, 6.72, 9.23], [8.42, 2.66, 0.8], [6.53, 1.66, 9.71], [4.95, 1.24, 7.35], [4.84, 9.49, 5.36], [4.54, 3.48, 9.01], [10.07, 6.64, 4.81], [7.06, 9.15, 0.75], [3.16, 10.18, 3.21], [8.55, 6.16, 6.87], [0.8, 4.12, 6.84], [6.12, 3.83, 5.13], [3.88, 2.5, 2.58]], "Ti": [[8.24, 7.85, 5.76], [7.31, 8.61, 8.94], [7.67, 3.04, 9.19], [0.12, 6.18, 9.32], [2.69, 6.62, 1.31], [3.05, 1.06, 1.77], [4.61, 1.41, 9.27], [0.39, 3.34, 8.57], [7.37, 4.94, 5.93], [7.44, 6.1, 0.48], [7.56, 0.69, 1.06], [8.89, 0.65, 7.12], [5.52, 4.98, 8.46], [2.45, 3.81, 2.86], [3.74, 9.93, 6.76], [3.52, 8.61, 4.06], [0.91, 10.04, 5.39], [1.58, 0.71, 9.25], [2.25, 2.82, 6.26], [9.98, 6.29, 3.0], [6.27, 7.36, 3.52], [4.29, 5.29, 5.43]]}}, "density": {"method": "The volume that VASP's r²SCAN+rVV10 gave after the learned potential's quench.", "known_error": "It was 4% from the measured density (root mean square) in 45 oxide glasses and dense films.", "g_per_cm3": 3.7}, "thermal_conductivity": {"method": "Calculated by the harmonic theory of Allen and Feldman, in r²SCAN+rVV10 without spin, by our plane-wave PAW DFT code. That relaxed the cell's atoms again at its volume, to 0.003 eV/Å, and found its force constants by perturbation theory, at 500 eV and Γ. They were interpolated to 4×4×4 wavevectors, with the long-ranged forces of the Born charges. A mode's diffusivity sums its couplings to the others by the heat flux, and we gave that sum's delta function a Gaussian's standard deviation of 1.4 meV, which is four spacings of the lower half of the modes. The modes have Bose–Einstein statistics, and the structure is frozen at every temperature. Anharmonicity, the long free paths of sound waves, any electrons' heat and a film's interfaces are left out.", "known_error": "It usually reads low, and it failed its check on films. For about 55 bulk oxide glasses at room temperature, it gave a median 0.8 of the measured value, and 0.65 to 1.1 for eight in ten. About a quarter of those were measured as diffusivities, which we multiplied by our own heat capacities. For 19 oxide and nitride films the median was 0.8 too, but that range was 0.5 to 1.6, and it predicted the changes between one laboratory's films no better than assuming none. In–Zn and In–Ga–Zn oxides read 0.45 to 0.75, and no oxide of Hf or Zr could be checked. Other temperatures are nearly unchecked, and the cold values can be much lower still, as Si₃N₄'s was at 100 K.", "at_300_k_w_per_m_k": 1.26, "along_x_y_and_z_at_300_k_w_per_m_k": [1.29, 1.23, 1.27], "by_temperature_w_per_m_k": {"100 K": 0.528, "150 K": 0.8, "200 K": 1.0, "250 K": 1.15, "300 K": 1.26, "400 K": 1.4, "500 K": 1.48, "600 K": 1.53}}, "dielectric_response": {"method": "Perturbation theory in r²SCAN+rVV10 by our DFT code, on a shifted 2×2×2 mesh, with the ions' part from the harmonic modes at Γ. One soft mode can dominate that part in a cell.", "known_error": "These weren't themselves checked against measurements. In 356 oxide cells both constants were a median 2% above those of a method in VASP, whose static constant erred by about 25% against measured oxides. That one was 1.6 to 1.8 times too high for five of nine films with much La or Zr, and only 0.4 to 0.6 of the four highest measured constants, those of Nb₂O₅, SrTa₂O₆, LaLuO₃ and a bismuth borate.", "electronic_dielectric_constant": 4.63, "static_dielectric_constant": 20.0, "mean_born_charges_e": {"Al": 3.22, "O": -2.38, "Ti": 4.96}}, "run_times": ["r²SCAN+rVV10 relaxation, perturbation theory with a field and Allen–Feldman sums in our DFT code (96 atoms): 385 s on 16 vCPUs (AMD EPYC)."]}